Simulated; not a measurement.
{"series": "SiH3N(C(CH3)(NCH(CH3)2))(CH(CH3)2)* → SiH2N(C(CH3)(NCH(CH3)2))(CH(CH3)2)* + H*, on the clean faces of conductors", "what_changes": "the face", "about": "These values are gathered from the members' own records, and the series may have further members that aren't given here. A pair of members is compared in the methods that have both. The methods disagree on it if two put it in opposite orders, each by more than any stated margin, and it's otherwise too close to tell if one is within that margin. Signs are counted likewise. A percentage is null where the mean size is within the margin. Agreement between methods doesn't show that they're right.", "quantities": [{"quantity": "the reaction's energy, in eV", "methods_and_checks": ["Plane-wave PAW DFT. rev-vdW-DF2 made the structures and vibrations, from starts that learned potentials proposed, and r²SCAN+rVV10, optB88-vdW and RPBE are single points on those structures. optB88-vdW is close kin to rev-vdW-DF2, so their agreement shows little, and RPBE has no dispersion, so it binds large fragments too weakly. A star marks what is adsorbed. Each fragment is alone in its cell on a clean face, where a film that grows is crowded and rough. Energies are electronic, with no zero-point energy unless they say so. Against 9 binding energies of H, O and small molecules on Ru, Rh and Ir, derived from measurements, the mean absolute error was 0.33 eV (29% of the mean size) in rev-vdW-DF2, 0.49 (43%) in r²SCAN+rVV10, 0.33 (29%) in optB88-vdW and 0.29 (25%) in RPBE. In rev-vdW-DF2, all of them were too strong. RPBE's error is mostly that of NH₃ and two alkanes, which it binds too weakly or not at all. In rev-vdW-DF2, 7 differences between them of over 0.2 eV (0.61 on average) were 25% off, and 100% had the right sign. So rev-vdW-DF2 missed our pass mark (0.2 eV and 25%, with differences under 50% off and 85% right in sign). Trends between faces are barely tested. No measured case had a halogen, a precursor or a large ligand, or was on Mo or a compound."], "members": [{"member": "Co(0001)", "note": "SiH3N(C(CH3)(NCH(CH3)2))(CH(CH3)2)* is taken as it lands from the gas, with no full bond from its Si to the slab. A form with one may be much lower, and may be the one in which it lands on another face. ", "rev-vdW-DF2": -2.38, "r²SCAN+rVV10": -2.49, "optB88-vdW": -2.1, "RPBE": -1.02}, {"member": "CoSi(100)", "rev-vdW-DF2": -0.16, "r²SCAN+rVV10": -0.13, "optB88-vdW": -0.2, "RPBE": -0.2}, {"member": "CoSi₂(110)", "note": "SiH3N(C(CH3)(NCH(CH3)2))(CH(CH3)2)* is taken as it lands from the gas, with no full bond from its Si to the slab. A form with one may be much lower, and may be the one in which it lands on another face. ", "rev-vdW-DF2": -1.43, "r²SCAN+rVV10": -1.72, "optB88-vdW": -1.3, "RPBE": -1.52}, {"member": "CoSi₂(111)", "note": "SiH3N(C(CH3)(NCH(CH3)2))(CH(CH3)2)* is taken as it lands from the gas, with no full bond from its Si to the slab. A form with one may be much lower, and may be the one in which it lands on another face. ", "rev-vdW-DF2": -1.47, "r²SCAN+rVV10": -1.77, "optB88-vdW": -1.31, "RPBE": -1.53}, {"member": "Cu(111)", "rev-vdW-DF2": -0.54, "r²SCAN+rVV10": -0.5, "optB88-vdW": -0.59, "RPBE": -0.76}, {"member": "NiSi(010)", "rev-vdW-DF2": -0.75, "r²SCAN+rVV10": -0.86, "optB88-vdW": -0.77, "RPBE": -0.78}, {"member": "NiSi(111)", "note": "SiH3N(C(CH3)(NCH(CH3)2))(CH(CH3)2)* is taken as it lands from the gas, with no full bond from its Si to the slab. A form with one may be much lower, and may be the one in which it lands on another face. ", "rev-vdW-DF2": -1.43, "r²SCAN+rVV10": -1.6, "optB88-vdW": -1.36, "RPBE": -1.53}, {"member": "NiSi₂(111)", "note": "SiH3N(C(CH3)(NCH(CH3)2))(CH(CH3)2)* is taken as it lands from the gas, with no full bond from its Si to the slab. A form with one may be much lower, and may be the one in which it lands on another face. ", "rev-vdW-DF2": -1.1, "r²SCAN+rVV10": -1.43, "optB88-vdW": -1.01, "RPBE": -0.61}, {"member": "δ-Ni₂Si(100)", "rev-vdW-DF2": -0.37, "r²SCAN+rVV10": -0.49, "optB88-vdW": -0.22, "RPBE": -0.4}]}, {"quantity": "the barrier, as the rise from the reactants to the highest of them, the top and the products, in eV"}]}